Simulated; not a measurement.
{"formula": "Co2TiSi", "space_group": "Fm-3m", "property": "relaxed structure and ground state", "method": {"name": "AM05", "program": "VASP 6.6.1", "in_general": "The crystal is relaxed with density functional theory in VASP, a plane-wave PAW code, using AM05, a GGA functional, with spin. DFT starts from a learned potential's guess (PET-MAD or PET-OMat) where that lies near the starting structure, and from the starting structure too where the guess goes far. A few collinear magnetic orders are tried wherever a moment survives, and the relaxation keeps the starting symmetry unless such an order lowers it. All this is at 0 K, for perfectly ordered crystals, without zero-point energy, spin–orbit coupling, a Hubbard U or long-range dispersion forces. VASP gives the energies, forces and stresses, and our own optimiser moves the atoms and the cell, with the stress corrected for the finite cutoff."}, "structure": {"cell": {"a": 5.672}, "sites": [["Co", "8c", 0.25, 0.25, 0.25], ["Ti", "4a", 0, 0, 0], ["Si", "4b", 0.5, 0.5, 0.5]], "relaxed_in": "AM05", "starting_structure": "a calculated one from the Materials Project", "before_relaxation": {"space_group": "Fm-3m", "cell": {"a": 5.716}, "sites": [["Co", "8c", 0.25, 0.25, 0.25], ["Ti", "4a", 0, 0, 0], ["Si", "4b", 0.5, 0.5, 0.5]]}}, "values": {"volume_Å3_per_atom": 11.41, "density_g_per_cm3": 7.05, "formation_energy_eV_per_atom": -0.742, "band_gap_eV": 0.0, "magnetic_order": "ferromagnetic", "net_spin_moment_μB_per_formula_unit": 1.83, "largest_atomic_spin_moment_μB": 0.91}, "notes_on_the_results": {"notes": ["Relaxed Co₂TiSi: space group Fm-3m, 4 atoms in the primitive cell, 11.41 Å³ per atom, 7.05 g/cm³", "Neighbours: Co has 4 Si at 2.46 Å, 4 Ti at 2.46 Å and 6 Co at 2.84 Å. Ti has 8 Co at 2.46 Å and 6 Si at 2.84 Å. Si has 8 Co at 2.46 Å and 6 Ti at 2.84 Å.", "Formation energy: −0.742 eV per atom, from ferromagnetic hcp Co (space group P6_3/mmc), ω-Ti (space group P6/mmm; AM05 puts this form 16 meV per atom lower than hcp Ti) and Si (space group Fd-3m).", "Magnetism: ferromagnetic, with a net moment of 1.83 μB per formula unit (μ₀M = 0.467 T). The moments within atomic spheres, whose radii are about 0.4 of each atom's shortest bond and so grow with it, are Co 0.91 μB.", "This is the lowest state found from eight collinear starts. On the structure relaxed from parallel spins, rougher runs with fewer k-points give the states these energies in meV per Co, by the share of Co–Co pairs that are opposed: parallel, 0; 1/6 at 2.84 Å (0.7 μB on Co), +22; half at 2.84 Å (0.5 μB on Co), +26; half at 2.84 Å (0.3 μB on Co), +36. With each relaxed and with the full k-points, the best other state, which has no moments, lies 36 meV per Co higher. An order that turns over less often, as with two layers up and two down, or unevenly, as with one spin in four, lies closer to parallel spins, at +14.0 meV per Co with the full k-points, but isn't counted as the best other state. At least one more order whose period is longer than the shortest in its direction lies closer too, and isn't counted either. The list leaves out further states, from +37 up.", "Band gap (AM05): none, so it is a metal. The density of states at the Fermi level, averaged over about 0.1 eV, is 0.61 per eV per atom. Its spin polarisation is 7%, in favour of the majority spin. It isn't a half-metal: the minority spin has a gap of 0.57 eV, but the Fermi level lies 0.08 eV above it."]}, "run_times": {"this_calculation": ["VASP, AM05 single point, 8 runs (light settings): from 17 s (4 atoms, 8×8×8 k-mesh) to 82 s (8 atoms, 256 k-points, spin-polarised) on 16 vCPUs, summing to 5.7 min.", "VASP, AM05 single point, 2 runs (16 atoms, spin-polarised): 2.5 min (128 k-points, light settings) and 10 min (864 k-points) on 32 vCPUs.", "The learned potential PET-OMat, finite-difference Hessian to precondition DFT's relaxation, 6 runs: from 8 s (4 atoms) to 10 s (16 atoms) on 4 vCPUs (AMD EPYC), summing to 54 s.", "VASP, AM05 relaxation, 5 runs (4 atoms, 3 steps): from 52 s (432 k-points) to 3.8 min (3,456 k-points, spin-polarised) on 16 vCPUs, summing to 8.9 min.", "VASP, AM05 relaxation (16 atoms, 128 k-points, spin-polarised, 8 steps): 25 min on 32 vCPUs (AMD EPYC).", "VASP, AM05 single point with band energies (4 atoms, 3,456 k-points, bands at 107 k-points, spin-polarised): 77 s on 16 vCPUs (Intel Xeon).", "Together these used 24 vCPU-hours."]}}